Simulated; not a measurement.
{"series": "infrared bands: dissociative adsorption, as the reaction changes (crystal: Si; face: (110); cover of the other sites: H; at two bonded surface atoms (bare Si and bare Ge))", "what_changes": "the reaction", "about": "These values are gathered from the members' own records, and the series may have further members that aren't given here. A pair of members is compared in the methods that have both. The methods disagree on it if two put it in opposite orders, each by more than any stated margin, and it's otherwise too close to tell if one is within that margin. Signs are counted likewise. A percentage is null where the mean size is within the margin. Agreement between methods doesn't show that they're right.", "quantities": [{"quantity": "the harmonic wavenumber of the mean M–H stretch of MH₃, after the step, in cm⁻¹", "methods_and_checks": ["Plane-wave PAW DFT on slabs in VASP 6.6.1, with each method's force constants at its own minimum, for the atoms around the named group alone. In the quantity's name, M stands for an added group's central atom, A for one of the face's own atoms other than C, N, O or a chalcogen, and Hal for a halogen. A mean is over r²SCAN+rVV10's modes of that motion, by our code's assignment, whatever their phase or intensity, so neither it nor a highest mode need be where a member's band peaks. The other methods' modes are matched to those. Anharmonicity, which these values lack, lowers a stretch of H by about 4%, or more if it's hydrogen-bonded. Against 31 measured bands of groups on semiconductors, r²SCAN+rVV10's wavenumbers (with anharmonicity for stretches of H, and otherwise harmonic) are a median 0.6% off, or 12 cm⁻¹, with 12 too high. 30 are within 6%, and the worst is 7% off. Of 23 differences of 20 cm⁻¹ or more between like bands, 23 have the right sign, and their median error is 30%. That passed our marks, which were a median of 2.5%, nine in ten within 6%, four signs in five, and differences to 50%."], "members": [{"member": "Ge₂H₆(g) → GeH₃* + GeH₃*", "note": "Here it mixes the Ge–H stretch of GeH₃ on Ge (51%) and the Ge–H stretch of GeH₃ on Si (49%).", "r²SCAN+rVV10": 2135.0, "rev-vdW-DF2": 2057.0, "PBEsol": 2072.0}, {"member": "Si₂H₆(g) → SiH₃* + SiH₃*", "note": "Here it mixes the Si–H stretch of SiH₃ on Ge (50%) and the Si–H stretch of SiH₃ on Si (50%).", "r²SCAN+rVV10": 2214.0, "rev-vdW-DF2": 2144.0, "PBEsol": 2141.0}, {"member": "Si₂H₆(g) → Si₂H₅* + H*", "note": "Here it's the mean Si–H stretch of SiH₃ on Si.", "r²SCAN+rVV10": 2212.0, "rev-vdW-DF2": 2142.0, "PBEsol": 2141.0}], "agreement": {"margin": 10.0, "all methods": {"on_each_member's_sign": {"agree": 3, "disagree": 0}, "on_each_pair's_order": {"agree": 2, "disagree": 0, "too_close_to_tell": 1}}, "rev-vdW-DF2 against r²SCAN+rVV10": {"on_each_member's_sign": {"agree": 3, "disagree": 0}, "on_each_pair's_order": {"agree": 2, "disagree": 0, "too_close_to_tell": 1}, "mean_difference": -72.7, "mean_absolute_difference_as_percent_of_the_mean_size": 3.3, "mean_absolute_difference_in_changes_between_members_as_percent_of_their_mean_size": 10.1}, "PBEsol against r²SCAN+rVV10": {"on_each_member's_sign": {"agree": 3, "disagree": 0}, "on_each_pair's_order": {"agree": 2, "disagree": 0, "too_close_to_tell": 1}, "mean_difference": -69.0, "mean_absolute_difference_as_percent_of_the_mean_size": 3.2, "mean_absolute_difference_in_changes_between_members_as_percent_of_their_mean_size": 12.7}}}, {"quantity": "the harmonic wavenumber of the mean umbrella of MH₃, after the step, in cm⁻¹", "methods_and_checks": ["Plane-wave PAW DFT on slabs in VASP 6.6.1, with each method's force constants at its own minimum, for the atoms around the named group alone. In the quantity's name, M stands for an added group's central atom, A for one of the face's own atoms other than C, N, O or a chalcogen, and Hal for a halogen. A mean is over r²SCAN+rVV10's modes of that motion, by our code's assignment, whatever their phase or intensity, so neither it nor a highest mode need be where a member's band peaks. The other methods' modes are matched to those. Anharmonicity, which these values lack, lowers a stretch of H by about 4%, or more if it's hydrogen-bonded. Against 31 measured bands of groups on semiconductors, r²SCAN+rVV10's wavenumbers (with anharmonicity for stretches of H, and otherwise harmonic) are a median 0.6% off, or 12 cm⁻¹, with 12 too high. 30 are within 6%, and the worst is 7% off. Of 23 differences of 20 cm⁻¹ or more between like bands, 23 have the right sign, and their median error is 30%. That passed our marks, which were a median of 2.5%, nine in ten within 6%, four signs in five, and differences to 50%."], "members": [{"member": "Ge₂H₆(g) → GeH₃* + GeH₃*", "note": "Here it mixes the umbrella of GeH₃ on Ge (50%) and the umbrella of GeH₃ on Si (50%).", "r²SCAN+rVV10": 780.0, "rev-vdW-DF2": 752.0, "PBEsol": 735.0}, {"member": "Si₂H₆(g) → SiH₃* + SiH₃*", "note": "Here it mixes the umbrella of SiH₃ on Ge (50%) and the umbrella of SiH₃ on Si (50%).", "r²SCAN+rVV10": 865.0, "rev-vdW-DF2": 836.0, "PBEsol": 806.0}, {"member": "Si₂H₆(g) → Si₂H₅* + H*", "note": "Here it's the mean umbrella of SiH₃ on Si.", "r²SCAN+rVV10": 865.0, "rev-vdW-DF2": 837.0, "PBEsol": 811.0}], "agreement": {"margin": 10.0, "all methods": {"on_each_member's_sign": {"agree": 3, "disagree": 0}, "on_each_pair's_order": {"agree": 2, "disagree": 0, "too_close_to_tell": 1}}, "rev-vdW-DF2 against r²SCAN+rVV10": {"on_each_member's_sign": {"agree": 3, "disagree": 0}, "on_each_pair's_order": {"agree": 2, "disagree": 0, "too_close_to_tell": 1}, "mean_difference": -28.3, "mean_absolute_difference_as_percent_of_the_mean_size": 3.4, "mean_absolute_difference_in_changes_between_members_as_percent_of_their_mean_size": 1.2}, "PBEsol against r²SCAN+rVV10": {"on_each_member's_sign": {"agree": 3, "disagree": 0}, "on_each_pair's_order": {"agree": 2, "disagree": 0, "too_close_to_tell": 1}, "mean_difference": -52.7, "mean_absolute_difference_as_percent_of_the_mean_size": 6.3, "mean_absolute_difference_in_changes_between_members_as_percent_of_their_mean_size": 16.5}}}, {"quantity": "the harmonic wavenumber of the mean M–H stretch of MH₂, after the step, in cm⁻¹", "methods_and_checks": ["Plane-wave PAW DFT on slabs in VASP 6.6.1, with each method's force constants at its own minimum, for the atoms around the named group alone. In the quantity's name, M stands for an added group's central atom, A for one of the face's own atoms other than C, N, O or a chalcogen, and Hal for a halogen. A mean is over r²SCAN+rVV10's modes of that motion, by our code's assignment, whatever their phase or intensity, so neither it nor a highest mode need be where a member's band peaks. The other methods' modes are matched to those. Anharmonicity, which these values lack, lowers a stretch of H by about 4%, or more if it's hydrogen-bonded. Against 31 measured bands of groups on semiconductors, r²SCAN+rVV10's wavenumbers (with anharmonicity for stretches of H, and otherwise harmonic) are a median 0.6% off, or 12 cm⁻¹, with 12 too high. 30 are within 6%, and the worst is 7% off. Of 23 differences of 20 cm⁻¹ or more between like bands, 23 have the right sign, and their median error is 30%. That passed our marks, which were a median of 2.5%, nine in ten within 6%, four signs in five, and differences to 50%."], "members": [{"member": "SiH₂Cl₂(g) → SiH₂Cl* + Cl*", "note": "Here it's the mean Si–H stretch of SiH₂ on Cl and Ge.", "r²SCAN+rVV10": 2229.0, "rev-vdW-DF2": 2155.0, "PBEsol": 2151.0}, {"member": "Si₂H₆(g) → Si₂H₅* + H*", "note": "Here it's the mean Si–H stretch of SiH₂ on Ge and Si.", "r²SCAN+rVV10": 2173.0, "rev-vdW-DF2": 2100.0, "PBEsol": 2104.0}], "agreement": {"margin": 10.0, "all methods": {"on_each_member's_sign": {"agree": 2, "disagree": 0}, "on_each_pair's_order": {"agree": 1, "disagree": 0}}, "rev-vdW-DF2 against r²SCAN+rVV10": {"on_each_member's_sign": {"agree": 2, "disagree": 0}, "on_each_pair's_order": {"agree": 1, "disagree": 0}, "mean_difference": -73.5, "mean_absolute_difference_as_percent_of_the_mean_size": 3.3, "mean_absolute_difference_in_changes_between_members_as_percent_of_their_mean_size": 1.8}, "PBEsol against r²SCAN+rVV10": {"on_each_member's_sign": {"agree": 2, "disagree": 0}, "on_each_pair's_order": {"agree": 1, "disagree": 0}, "mean_difference": -73.5, "mean_absolute_difference_as_percent_of_the_mean_size": 3.3, "mean_absolute_difference_in_changes_between_members_as_percent_of_their_mean_size": 16.1}}}, {"quantity": "the harmonic wavenumber of the mean scissor of MH₂, after the step, in cm⁻¹", "methods_and_checks": ["Plane-wave PAW DFT on slabs in VASP 6.6.1, with each method's force constants at its own minimum, for the atoms around the named group alone. In the quantity's name, M stands for an added group's central atom, A for one of the face's own atoms other than C, N, O or a chalcogen, and Hal for a halogen. A mean is over r²SCAN+rVV10's modes of that motion, by our code's assignment, whatever their phase or intensity, so neither it nor a highest mode need be where a member's band peaks. The other methods' modes are matched to those. Anharmonicity, which these values lack, lowers a stretch of H by about 4%, or more if it's hydrogen-bonded. Against 31 measured bands of groups on semiconductors, r²SCAN+rVV10's wavenumbers (with anharmonicity for stretches of H, and otherwise harmonic) are a median 0.6% off, or 12 cm⁻¹, with 12 too high. 30 are within 6%, and the worst is 7% off. Of 23 differences of 20 cm⁻¹ or more between like bands, 23 have the right sign, and their median error is 30%. That passed our marks, which were a median of 2.5%, nine in ten within 6%, four signs in five, and differences to 50%."], "members": [{"member": "SiH₂Cl₂(g) → SiH₂Cl* + Cl*", "note": "Here it's the mean scissor of SiH₂ on Cl and Ge.", "r²SCAN+rVV10": 929.0, "rev-vdW-DF2": 893.0, "PBEsol": 869.0}, {"member": "Si₂H₆(g) → Si₂H₅* + H*", "note": "Here it's the mean scissor of SiH₂ on Ge and Si.", "r²SCAN+rVV10": 911.0, "rev-vdW-DF2": 881.0, "PBEsol": 858.0}], "agreement": {"margin": 10.0, "all methods": {"on_each_member's_sign": {"agree": 2, "disagree": 0}, "on_each_pair's_order": {"agree": 1, "disagree": 0}}, "rev-vdW-DF2 against r²SCAN+rVV10": {"on_each_member's_sign": {"agree": 2, "disagree": 0}, "on_each_pair's_order": {"agree": 1, "disagree": 0}, "mean_difference": -33.0, "mean_absolute_difference_as_percent_of_the_mean_size": 3.6, "mean_absolute_difference_in_changes_between_members_as_percent_of_their_mean_size": 33.3}, "PBEsol against r²SCAN+rVV10": {"on_each_member's_sign": {"agree": 2, "disagree": 0}, "on_each_pair's_order": {"agree": 1, "disagree": 0}, "mean_difference": -56.5, "mean_absolute_difference_as_percent_of_the_mean_size": 6.1, "mean_absolute_difference_in_changes_between_members_as_percent_of_their_mean_size": 38.9}}}, {"quantity": "the harmonic wavenumber of the highest heavy-atom stretch of MH₃, after the step, in cm⁻¹", "methods_and_checks": ["Plane-wave PAW DFT on slabs in VASP 6.6.1, with each method's force constants at its own minimum, for the atoms around the named group alone. In the quantity's name, M stands for an added group's central atom, A for one of the face's own atoms other than C, N, O or a chalcogen, and Hal for a halogen. A mean is over r²SCAN+rVV10's modes of that motion, by our code's assignment, whatever their phase or intensity, so neither it nor a highest mode need be where a member's band peaks. The other methods' modes are matched to those. Anharmonicity, which these values lack, lowers a stretch of H by about 4%, or more if it's hydrogen-bonded. Against 31 measured bands of groups on semiconductors, r²SCAN+rVV10's wavenumbers (with anharmonicity for stretches of H, and otherwise harmonic) are a median 0.6% off, or 12 cm⁻¹, with 12 too high. 30 are within 6%, and the worst is 7% off. Of 23 differences of 20 cm⁻¹ or more between like bands, 23 have the right sign, and their median error is 30%. That passed our marks, which were a median of 2.5%, nine in ten within 6%, four signs in five, and differences to 50%."], "members": [{"member": "Si₂H₆(g) → SiH₃* + SiH₃*", "note": "Here it's the highest heavy-atom stretch of SiH₃ on Si.", "r²SCAN+rVV10": 452.0, "rev-vdW-DF2": 436.0, "PBEsol": 442.0}, {"member": "Si₂H₆(g) → Si₂H₅* + H*", "note": "Here it's the highest heavy-atom stretch of SiH₃ on Si.", "r²SCAN+rVV10": 451.0, "rev-vdW-DF2": 434.0, "PBEsol": 437.0}], "agreement": {"margin": 10.0, "all methods": {"on_each_member's_sign": {"agree": 2, "disagree": 0}, "on_each_pair's_order": {"agree": 0, "disagree": 0, "too_close_to_tell": 1}}, "rev-vdW-DF2 against r²SCAN+rVV10": {"on_each_member's_sign": {"agree": 2, "disagree": 0}, "on_each_pair's_order": {"agree": 0, "disagree": 0, "too_close_to_tell": 1}, "mean_difference": -16.5, "mean_absolute_difference_as_percent_of_the_mean_size": 3.7, "mean_absolute_difference_in_changes_between_members_as_percent_of_their_mean_size": null}, "PBEsol against r²SCAN+rVV10": {"on_each_member's_sign": {"agree": 2, "disagree": 0}, "on_each_pair's_order": {"agree": 0, "disagree": 0, "too_close_to_tell": 1}, "mean_difference": -12.0, "mean_absolute_difference_as_percent_of_the_mean_size": 2.7, "mean_absolute_difference_in_changes_between_members_as_percent_of_their_mean_size": null}}}]}